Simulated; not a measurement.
{"title": "Pd dissolved in Ru₂Al₃", "series": ["Guests in Ru₂Al₃, on the Al site", "Guests in Ru₂Al₃, on the Ru site", "Pd in intermetallic compounds, on a host atom's site"], "method": "Plane-wave PAW DFT in our DFT code, in a neutral periodic cell of the ideal crystal, of fixed size, at 0 K, with no zero-point energy or spin–orbit coupling. The learned potential PET-MAD-S 1.6 proposed starting structures, and gives none of the values. r²SCAN relaxed them with quicker settings: a 2×2×2 k-mesh, a smearing of 0.2 eV, coarser grids, larger cores for a host's late metals, and plane waves that fade out around 390 eV. r²SCAN's energies are single points at those structures, on a 5×5×5 mesh (interpolated from a coarser one) with that cutoff at 450 eV and a search for lower electronic and magnetic states, and are extrapolated from a smearing of 0.1 eV to none. PBEsol, RPBE and optB86b-vdW gave single points on the coarse mesh, with spin only where r²SCAN has moments and with those structures stretched to each one's own lattice, and take r²SCAN's correction for the mesh.", "definitions": "A solution energy is that of putting one guest atom in the crystal, and is positive where that costs energy. The guest comes from face-centred cubic Pd. A removed host atom goes to a reservoir at either of two limits. Each is where the host meets that pure element (hexagonal close-packed Ru; face-centred cubic Al) or, if that comes first, where the other element's vacancies cost nothing. Each method has its own limits, which are named as in r²SCAN. These are outer bounds, which ignore antisites, the host's other compounds and any that the guest would form. A relaxation volume is by how much the defect would swell the crystal at a fixed shape (which the bulk modulus also assumes), from the cell's pressure. The strain energy is roughly what that swelling would take off the solution energy, and hasn't been taken off. A route's highest saddle includes the making of any vacancy, and so is its activation energy in equilibrium, along its easiest direction. Routes and sites that aren't listed aren't compared, and may be lower.", "known_errors": "These solution energies haven't been checked against measurements. In compounds, activation energies were on average 51% off the measured ones, and 9 of 10 were too high. That misses our mark for the values. In tests, a final mesh 1.6 times as dense moved 9 solution energies by 0.03 eV on average (0.9% of their size, and 0.06 eV at most). Cells of twice the size moved 15 solution energies by 0.05 eV on average (1.4% of their size, and 0.19 eV at most). VASP in our DFT code's place moved 9 solution energies by 0.01 eV on average (0.3% of their size, and 0.03 eV at most).", "doubts": ["Some of these results are doubtful; see the notes after them."], "host": {"name": "Ru₂Al₃", "structure": "Os₂Al₃ type", "space_group": "I4/mmm (139)", "r²SCAN lattice constants, Å": [3.077, 3.077, 14.287], "r²SCAN bulk modulus, GPa": 194, "supercell": "125 sites, at least 13.01 Å from their images", "formation energy, eV per atom": {"r²SCAN": -0.77, "PBEsol": -0.67, "RPBE": -0.67, "optB86b-vdW": -0.67}, "r²SCAN mean Bader charges, e": {"Ru": -2.96, "Al": 1.98}, "r²SCAN chemical potentials, in eV from the pure elements'": {"Ru-rich": {"Ru": 0.0, "Al": -1.28}, "Al-rich": {"Ru": -1.91, "Al": 0.0}}}, "sites": {"on the Ru site": {"solution energy, eV": {"against pure Ru": {"r²SCAN": -0.31, "PBEsol": -0.5, "RPBE": -0.34, "optB86b-vdW": -0.39}, "Ru-rich": {"r²SCAN": -0.31, "PBEsol": -0.5, "RPBE": -0.34, "optB86b-vdW": -0.39}, "Al-rich": {"r²SCAN": -2.23, "PBEsol": -2.18, "RPBE": -2.02, "optB86b-vdW": -2.06}}, "agreement": "r²SCAN, PBEsol, RPBE and optB86b-vdW put its value against pure Ru from -0.50 to -0.31 eV, a spread of 61% of r²SCAN's value.", "in r²SCAN": {"guest's nearest atoms' distances, Å": {"Al": [2.57, 2.58, 2.58, 2.58, 2.71, 2.71, 2.71, 2.71, 2.95], "Ru": [2.96, 3.04, 3.04, 3.04, 3.04]}, "guest's Bader charge, e": -1.99, "guest's Bader volume, Å³": 22.4, "guest's moment, μB": 0.0, "relaxation volume, Å³": 1.7, "those distances in the perfect crystal, Å": {"Al": [2.51, 2.51, 2.51, 2.51, 2.65, 2.65, 2.65, 2.65, 2.86], "Ru": [3.02, 3.08, 3.08, 3.08, 3.08]}, "guest's distance from the site, Å": 0.02, "largest move of a host atom, Å": 0.07, "strain energy of the fixed cell, eV": 0.0, "atoms around the guest (x y z from it, Å)": "Al 1.57 1.57 1.31; Al -1.57 1.57 1.31; Al 1.57 -1.57 1.31; Al -1.57 -1.57 1.31; Al 1.58 -1.58 -1.53; Al -1.58 1.58 -1.53; Al 1.58 1.58 -1.53; Al -1.58 -1.58 -1.53; Al 0.00 0.00 2.95; Ru 0.00 0.00 -2.96; Ru 0.00 3.04 0.02; Ru 3.04 0.00 0.02; Ru -3.04 0.00 0.02; Ru 0.00 -3.04 0.02"}}, "on the Al site": {"solution energy, eV": {"against pure Al": {"r²SCAN": 1.82, "PBEsol": 1.53, "RPBE": 1.53, "optB86b-vdW": 1.53}, "Ru-rich": {"r²SCAN": 0.55, "PBEsol": 0.41, "RPBE": 0.41, "optB86b-vdW": 0.42}, "Al-rich": {"r²SCAN": 1.82, "PBEsol": 1.53, "RPBE": 1.53, "optB86b-vdW": 1.53}}, "agreement": "r²SCAN, PBEsol, RPBE and optB86b-vdW put its value against pure Al from 1.53 to 1.82 eV, a spread of 16% of r²SCAN's value.", "in r²SCAN": {"guest's nearest atoms' distances, Å": {"Al": [2.52, 2.52, 2.52, 2.52, 3.03, 3.03, 3.03, 3.04, 3.06], "Ru": [2.71, 2.71, 2.72, 2.72, 2.88]}, "guest's Bader charge, e": -1.47, "guest's Bader volume, Å³": 19.2, "guest's moment, μB": 0.0, "relaxation volume, Å³": 1.6, "those distances in the perfect crystal, Å": {"Ru": [2.51, 2.51, 2.51, 2.51, 2.86], "Al": [2.7, 2.7, 2.7, 2.7, 2.77, 3.08, 3.08, 3.08, 3.08]}, "guest's distance from the site, Å": 0.26, "largest move of a host atom, Å": 0.28, "strain energy of the fixed cell, eV": 0.0, "atoms around the guest (x y z from it, Å)": "Al 1.48 1.48 -1.41; Al -1.48 1.48 -1.41; Al 1.48 -1.48 -1.41; Al -1.48 -1.48 -1.41; Ru 1.54 1.54 1.62; Ru -1.54 1.54 1.62; Ru 1.54 -1.54 1.62; Ru -1.54 -1.54 1.62; Ru 0.00 0.00 -2.88; Al 0.00 3.01 0.30; Al 3.02 0.00 0.30; Al -3.02 0.00 0.30; Al 0.00 -3.02 0.30; Al 0.00 0.00 3.06", "each Wyckoff site's energy over the lowest, with the quicker settings, eV": [["2a", 0.22], ["4e", 0.0]]}}}, "compared": {"Ru-rich": {"lowest of these sites": {"r²SCAN": "Ru site", "PBEsol": "Ru site", "RPBE": "Ru site", "optB86b-vdW": "Ru site"}, "each route's highest saddle over the guest on its lowest site, eV": {"by Ru vacancies": {"r²SCAN": 5.81, "PBEsol": 5.57, "RPBE": 5.24, "optB86b-vdW": 5.4}, "by Al vacancies": {"r²SCAN": 3.72, "PBEsol": 3.73, "RPBE": 3.26, "optB86b-vdW": 3.43}}, "lowest of these routes": {"r²SCAN": "by Al vacancies", "PBEsol": "by Al vacancies", "RPBE": "by Al vacancies", "optB86b-vdW": "by Al vacancies"}}, "Al-rich": {"lowest of these sites": {"r²SCAN": "Ru site", "PBEsol": "Ru site", "RPBE": "Ru site", "optB86b-vdW": "Ru site"}, "each route's highest saddle over the guest on its lowest site, eV": {"by Ru vacancies": {"PBEsol": 3.89, "RPBE": 3.56, "optB86b-vdW": 3.73}, "by Al vacancies": {"r²SCAN": 8.19, "PBEsol": 7.65, "RPBE": 7.19, "optB86b-vdW": 7.34}}, "lowest of these routes": {"r²SCAN": "by Ru vacancies", "PBEsol": "by Ru vacancies", "RPBE": "by Ru vacancies", "optB86b-vdW": "by Ru vacancies"}}}, "notes_on_the_results": {"doubts": ["The route by Ru vacancies has doubts, which its own record lists.", "The route by Al vacancies has doubts, which its own record lists."]}, "run_times": ["r²SCAN relaxation of the perfect supercell, in our DFT code (125 atoms): 48 s on 16 vCPUs (AMD EPYC).", "r²SCAN single points at the full cutoff, on the fine mesh with a search for lower electronic states, and on the coarse mesh, in our DFT code, 3 runs (125 atoms): 29 to 31 s each on one H100.", "single points in PBEsol, RPBE, optB86b-vdW, in our DFT code, 3 runs (125 atoms): 12 to 13 s each on one H100.", "relaxations of a reference crystal or molecule in each functional, in our DFT code, 8 runs (1 to 5 atoms): 5 to 53 s each on 8 vCPUs (AMD EPYC, Intel Xeon).", "a search for single sites' forms with the learned potential PET-MAD-S 1.6, which only proposes structures, 2 runs (125 atoms): 60 to 116 s each on 4 vCPUs (AMD EPYC).", "r²SCAN relaxations of one site, in our DFT code, 2 runs (125 atoms): 61 to 108 s each on 8 vCPUs (AMD EPYC 9755)."]}